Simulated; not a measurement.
{"formula": "Tl3BSeS2", "space_group": "P2_1/m", "property": "electric field gradients and quadrupole couplings", "method": {"name": "r²SCAN+rVV10", "program": "dft", "known_error": "In our tests on 74 crystals, 83 quadrupole couplings of various elements lay typically 10% from the measured ones, and within 25% four times in five, though small ones can be far off."}, "notes": ["The gradients are for atoms at rest. Vzz is the tensor's principal value of largest size. A coupling is the size of eQVzz/h, for the isotope's tabulated quadrupole moment Q (Stone, IAEA, INDC(NDS)-0833, 2021). A site's number counts its element's sites in the structure's order.", "Spin–orbit coupling is left out, which can move the gradients at and beside Tl. In our tests it moved some heavy elements' by next to nothing, and Bi's in Bi₂Se₃ by over half.", "We haven't compared a gradient at Tl1 and Tl2 with measurement, so the known error doesn't cover it.", "The remaining notes are on the crystal's structure and ground state.", "The gap in r²SCAN+rVV10 is typically 20 to 30% too narrow, by our tests.", "With spin–orbit coupling a gap in r²SCAN+rVV10 is usually too narrow, so it needn't be nearer the real one than the gap without."], "structure": {"cell": {"a": 5.459, "b": 9.796, "c": 6.716, "beta": 97.26}, "sites": [["Tl", "2e", 0.1793, 0.25, 0.0185], ["Tl", "4f", 0.2721, 0.5584, 0.6742], ["B", "2e", 0.6168, 0.25, 0.7458], ["Se", "2e", 0.3102, 0.25, 0.5521], ["S", "4f", 0.2505, 0.5877, 0.1697]], "relaxed_in": "r²SCAN+rVV10", "starting_structure": "a calculated one, made by putting other elements into a structure from the Materials Project or the Crystallography Open Database and relaxing it with the learned potential PET-OMat"}, "values": {"sites": {"Tl1": {"Vzz_1e21_V_per_m2": -15.8, "asymmetry": 0.39}, "Tl2": {"Vzz_1e21_V_per_m2": -10.8, "asymmetry": 0.6}, "B": {"Vzz_1e21_V_per_m2": 2.31, "asymmetry": 0.25, "Vzz_axis": "at 90° to its shortest bond (to S)", "isotope": "11B", "quadrupole_coupling_size_MHz": 2.26, "highest_NQR_line_MHz": 1.14}, "Se": {"Vzz_1e21_V_per_m2": 12.1, "asymmetry": 0.75}, "S": {"Vzz_1e21_V_per_m2": 5.77, "asymmetry": 0.66, "isotope": "33S", "quadrupole_coupling_size_MHz": 9.69, "highest_NQR_line_MHz": 5.19}}}, "ground_state": {"method": "r²SCAN+rVV10", "program": "dft", "energy_above_hull_meV_per_atom": 28, "magnetic_order": "none"}, "notes_on_the_results": {"notes": ["By Löwdin's projections, B's p orbital along the axis of Vzz holds 0.63 electrons, and the two across it 0.84 each on average. These counts move charge from anions to cations, so they compare only between sites with like neighbours, and to about 0.03 electron. In our tests such counts followed large changes of a gradient, but not always those of about 10%."]}, "run_times": {"this_property": ["r²SCAN+rVV10 single point with electric field gradients (14 atoms, 120 k-points): 10 s on 16 vCPUs (Intel Xeon).", "r²SCAN+rVV10 single point (14 atoms, 120 k-points): 21 s on 16 vCPUs (Intel Xeon).", "Together these used 8.3 vCPU-minutes."]}}